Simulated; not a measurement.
{"formula": "CdSeO4·H2O", "space_group": "P2_1/c", "property": "Seebeck coefficient against doping and temperature", "of": {"carriers": "holes"}, "method": {"name": "Boltzmann equation at a constant relaxation time, on HSE06's bands with spin–orbit coupling, as our own script fitted them to its levels and r²SCAN's", "program": "The DFT code and BoltzTraP2 26.3.1", "known_error": "In our only tests with gaps over 1 eV in r²SCAN, on three oxides and TiCoSb, whose gaps reach 2.2 eV, it fell short of all 14 measured coefficients, typically by a third."}, "notes": ["BoltzTraP2 interpolated the bands from 120 k-points that symmetry leaves distinct, and misses further points near the edges by about 1 meV.", "Each mass is that of one parabolic band with as many holes and the same conductivity or Seebeck coefficient.", "The values without an axis are for grains of all orientations side by side. In so low a symmetry the axes are the conductivity's principal ones, which are found anew at each doping and temperature.", "While one sign of carrier conducts, the coefficient depends on how the relaxation time changes with energy, and not on its length. The second set of values has scattering in proportion to the density of states, which in doped crystals missed measurements by more, nearly always falling short, and sometimes had the wrong sign.", "Doping only moves the Fermi level in the static crystal's bands, which is crude at 10²¹ per cm³. Phonon drag and polarons are left out, and whether the crystal can be so doped or so heated isn't calculated.", "The remaining notes are on the crystal's structure and ground state.", "The gap in r²SCAN is typically 20 to 30% too narrow, by our tests."], "caution": "Some of these results are doubtful; see the notes after them.", "values": {"net_doping_per_cm3": [1e+18, 1e+19, 1e+20, 1e+21], "seebeck_coefficient_microvolt_per_K": {"300 K": [631, 433, 239, 75], "600 K": [720, 522, 325, 140], "900 K": [777, 578, 381, 189]}, "seebeck_coefficient_with_scattering_by_density_of_states_microvolt_per_K": {"300 K": [570, 373, 181, 12], "600 K": [658, 460, 263, 73], "900 K": [715, 517, 319, 124]}, "seebeck_coefficient_by_axis_microvolt_per_K": {"best conducting": {"300 K": [634, 436, 243, 84], "600 K": [723, 524, 327, 140], "900 K": [771, 573, 375, 180]}, "second": {"300 K": [631, 433, 238, 62], "600 K": [718, 519, 322, 139], "900 K": [790, 591, 394, 209]}, "third": {"300 K": [619, 421, 226, 57], "600 K": [713, 515, 318, 139], "900 K": [780, 582, 384, 196]}}, "conductivity_over_relaxation_time_1e18_per_ohm_m_s": {"300 K": [0.009, 0.089, 0.87, 6.1], "600 K": [0.0053, 0.052, 0.51, 3.9], "900 K": [0.0032, 0.032, 0.31, 2.6]}, "conductivity_over_relaxation_time_by_axis_1e18_per_ohm_m_s": {"best conducting": {"300 K": [0.016, 0.16, 1.6, 11], "600 K": [0.0098, 0.098, 0.95, 7.5], "900 K": [0.0059, 0.059, 0.58, 4.9]}, "second": {"300 K": [0.0062, 0.062, 0.61, 4.2], "600 K": [0.0036, 0.036, 0.35, 2.6], "900 K": [0.0022, 0.022, 0.22, 1.8]}, "third": {"300 K": [0.0046, 0.045, 0.43, 2.6], "600 K": [0.0024, 0.024, 0.23, 1.7], "900 K": [0.0015, 0.015, 0.14, 1.2]}}, "fermi_level_below_the_valence_band_top_eV": {"300 K": [-0.13, -0.07, 0.0, 0.09], "600 K": [-0.33, -0.21, -0.09, 0.05], "900 K": [-0.56, -0.38, -0.2, -0.01]}, "conductivity_mass_in_electron_masses": {"300 K": [3.1, 3.1, 3.3, 4.7], "600 K": [5.4, 5.4, 5.5, 7.2], "900 K": [8.9, 8.9, 9.1, 11]}, "seebeck_mass_in_electron_masses": {"300 K": [2.9, 2.9, 2.9, 2.6], "600 K": [2.9, 2.9, 2.9, 2.8], "900 K": [3.0, 3.0, 3.0, 2.9]}, "highest_power_factor_over_relaxation_time_1e10_W_per_m_K2_s": {"300 K": 5.7, "600 K": 8.4, "900 K": 9.4}, "doping_at_that_power_factor_per_cm3": {"300 K": 3e+20, "600 K": 5e+20, "900 K": 1e+21}, "seebeck_coefficient_at_that_power_factor_microvolt_per_K": {"300 K": 167, "600 K": 186, "900 K": 189}, "gap_of_these_bands_eV": 4.66}, "structure": {"cell": {"a": 7.69, "b": 7.693, "c": 8.229, "beta": 120.88}, "sites": [["Cd", "4e", 0.208, 0.237, 0.2586], ["H", "4e", 0.1998, -0.0119, 0.5156], ["H", "4e", 0.4159, 0.0703, 0.6157], ["Se", "4e", 0.2627, 0.6161, 0.5174], ["O", "4e", 0.1092, 0.7246, 1.0012], ["O", "4e", 0.1174, 0.0105, 0.8358], ["O", "4e", 0.2704, 0.101, 0.5406], ["O", "4e", 0.343, 0.5065, 0.7169], ["O", "4e", 0.4576, 0.6958, 0.5142]], "relaxed_in": "r²SCAN", "starting_structure": "a measured one from the Crystallography Open Database"}, "ground_state": {"method": "r²SCAN", "program": "dft", "energy_above_hull_meV_per_atom": 0, "magnetic_order": "none"}, "notes_on_the_results": {"notes": ["The bands are r²SCAN's, corrected by a fit to HSE06's own levels at 36 k-points. Near the edges the fit misses a point that is left out of it by about 2 meV, on average.", "The bands have a gap of 4.66 eV, against a gap of 3.43 eV in r²SCAN with spin–orbit coupling.", "Within 0.3 eV of their top, the valence bands have maxima at Γ (one valley), at the zone-boundary point k = (0, 0, 0.5) (one valley, 0.14 eV lower), at the zone-boundary point k = (0.5, 0.5, −0.5) (one valley, 0.17 eV lower), at the zone-boundary point k = (0.5, 0, 0) (one valley, 0.22 eV lower) and further off at other points. Here k is in the reciprocal axes of the conventional cell. Valleys with a barrier of under 15 meV between them count as one.", "The highest power factor is sought among the dopings of 10¹⁷ to 10²¹ per cm³ that give the coefficient the carriers' own sign, and leave the Fermi level within 0.5 eV of the gap. At 900 K it is still rising at one of those limits."]}, "run_times": {"this_property": ["r²SCAN+SOC single point with band energies, 5 runs (36 atoms, 3×3×3 k-mesh): from 18 s (bands at 6 k-points) to 33 s (bands at 41 k-points) on 16 vCPUs, summing to 2.3 min.", "Gaussian-process model of a hybrid's correction to the bands, 3 runs: 1 to 2 s each on 4 vCPUs (AMD EPYC), summing to 5 s.", "HSE06+SOC single point with band energies, 5 runs (36 atoms, 12 k-points, bands at 6 k-points, light settings): 65 to 73 s each on 32 vCPUs (AMD EPYC), summing to 5.8 min.", "BoltzTraP2, band interpolation and Boltzmann transport (36 atoms, 19 bands, 120 irreducible k-points): 4 s on 4 vCPUs (AMD EPYC).", "BoltzTraP2, band interpolation and search for valleys (36 atoms, 19 bands, 120 irreducible k-points): 2 s on 4 vCPUs (AMD EPYC).", "Together these used 3.7 vCPU-hours."]}}